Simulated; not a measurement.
{"material": "AlN with Sr on 16.7% of the cation sites and Zr on 16.7% of the cation sites, stress-free", "series": ["AlN with 8 X on cation sites and 8 Zr on cation sites, in a cell of 48 formula units, stress-free: the element X changes", "AlN with 8 Sr on cation sites and 8 X on cation sites, in a cell of 48 formula units, stress-free: the element X changes", "AlN with n Sr on cation sites and n Zr on cation sites, in a cell of 48 formula units, stress-free: the number n changes"], "method": "Plane-wave PAW DFT in our DFT code, with static nuclei, in a neutral periodic cell of 48 formula units, Al32Sr8Zr8N48. Structures were searched with the learned potential PET-MAD, which also proposed the steps, and relaxed on r²SCAN+rVV10's forces at the k-point (¼, ¼, ¼). Values in r²SCAN, PBEsol and LDA are each relaxed again in that functional, on its own lattice, and HSE06's are single points on the r²SCAN+rVV10 structures. Energies, gaps and charges are taken on four k-points that include Γ, after a search for lower electronic states, which also tries spin in the main method, and in the others if the gap is narrow. A gap is between the last filled and the first empty level there, a defect's included. The smooth cutoff is centred at 570 eV, or 510 eV in HSE06. The cell's size and c/a are free, and it keeps its hexagonal or cubic shape. The cations are in one fixed quasi-random arrangement. Coordinations are Hoppe's effective ones, with their weighted bond lengths. Rock salt and zinc blende have a quasi-random arrangement of their own. Two cells' levels are lined up by the mean electrostatic potential at their N atoms. There is no vibrational, surface or interface energy.", "known_errors": ["The checks against measurements give mean differences, for r²SCAN+rVV10 unless another method is named. Our marks were set beforehand. A value's is in brackets, and changes between compositions or stresses have to be within 50% of their size, with 80% going the right way.", "The lattice constant a, against AlScN and GaScN films: 0.8% off on 13 values (mark 1%); the changes are 31% off; 9 of 9 go the right way. This met our marks.", "The ratio c/a, against AlScN, AlBN, GaScN and ZnMgO films: 0.9% off on 20 values (mark 1.5%); the changes are 33% off; 12 of 12 go the right way. This met our marks.", "The HSE06 gap, against AlScN, AlBN, AlYN and ZnMgO films: 12% off on 13 values (mark 10%); the changes are 39% off; 7 of 8 go the right way. This missed our marks.", "The dopant's share past which rock salt is lower than wurtzite, against where it first appears in films: 33% off on 4 values (mark 25%). This missed our marks. It's 49% against 35 to 40% in AlScN, 37% against 58% in ZnMgO, and 19% against 30% in AlCrN.", "Other dopants weren't checked, nor the effects of vacancies or strain.", "VASP's r²SCAN+rVV10 differs by 1% on 7 energies (of 339 meV per formula unit on average).", "In undoped crystals, on 33 energies (of 350 meV per formula unit on average), the differences from the RPA are 3% for r²SCAN+rVV10, 5% for r²SCAN, 9% for PBEsol, 6% for LDA and 4% for HSE06.", "A doped cell's stress-free phases are searched twice, the second time harder. So a lower form may remain.", "Another quasi-random arrangement of the dopants changed 36 energies between phases by 5% on average, and 27 meV per formula unit at most."], "phases": {"wurtzite": {"search": "PET-MAD relaxed 27 starts, of which 0 kept this phase, and r²SCAN+rVV10 refined 2.", "not_found": "In r²SCAN+rVV10 it had 1 of its 24 columns turn over. It ended with a mean buckling of 0.58 Å, 0 columns flat, and its atoms 0.25 Å rms sideways from their sites. That end lies at -75.8 meV per formula unit from the zinc blende phase."}, "rock salt": {"search": "PET-MAD relaxed 27 starts, of which 0 kept this phase, and r²SCAN+rVV10 refined 2.", "not_found": "In r²SCAN+rVV10 it distorted past our own limit of 0.40 Å rms. It ended 0.59 Å rms from that lattice's sites. That end lies at +199.6 meV per formula unit from the zinc blende phase."}, "zinc blende": {"search": "PET-MAD relaxed 51 starts, of which 51 kept this phase, and r²SCAN+rVV10 refined 2.", "r²SCAN+rVV10": {"a_A": 4.648, "volume_per_cation_site_A3": 25.11, "by_element": {"Al": {"coordination": 3.9, "bond_A": 1.916, "bader_charge_e": 2.47}, "Zr": {"coordination": 4.0, "bond_A": 2.081, "bader_charge_e": 2.24}, "Sr": {"coordination": 4.0, "bond_A": 2.423, "bader_charge_e": 1.42}, "N": {"coordination": 3.3, "bond_A": 1.948, "bader_charge_e": -2.26}}}, "r²SCAN": {"a_A": 4.657}, "PBEsol": {"a_A": 4.649}, "LDA": {"a_A": 4.611}, "gap_eV": {"r²SCAN+rVV10": 2.02, "r²SCAN": 2.04, "PBEsol": 1.69, "LDA": 1.66, "HSE06": 2.75}}}, "r²SCAN+rVV10_structure_of_the_wurtzite_start's_end": {"cell_A": [[9.967, 0.0, 0.0], [0.0, 11.509, 0.0], [0.0, 0.0, 10.584]], "fractional_positions": {"Al": "0.9988 0.0132 0.9920; 0.1675 0.2437 0.0109; 0.9976 0.1506 0.2431; 0.9931 0.0091 0.5021; 0.1472 0.2536 0.4953; 0.9917 0.1733 0.7444; 0.1464 0.4191 0.6681; 0.9837 0.6758 0.2645; 0.1578 0.9311 0.2604; 0.9759 0.5053 0.5074; 0.9872 0.6692 0.7368; 0.1516 0.9135 0.7488; 0.3283 0.1620 0.2598; 0.5111 0.4071 0.2599; 0.5119 0.2529 0.4887; 0.3354 0.4968 0.0402; 0.5074 0.7300 0.9984; 0.5181 0.9226 0.2688; 0.5223 0.7517 0.5022; 0.5171 0.8946 0.7432; 0.8343 0.2479 0.9817; 0.6737 0.1569 0.2630; 0.6786 0.9975 0.5020; 0.8334 0.2459 0.5015; 0.6706 0.1657 0.7304; 0.8317 0.4136 0.7403; 0.6593 0.4922 0.9994; 0.8364 0.9237 0.2672; 0.6789 0.4990 0.5044; 0.8273 0.7573 0.5120; 0.6734 0.6611 0.7403; 0.8418 0.9303 0.7388", "Sr": "0.1554 0.3992 0.2490; 0.3468 0.9834 0.9957; 0.3476 0.0090 0.5001; 0.3198 0.1573 0.7386; 0.5057 0.4102 0.7569; 0.3335 0.6865 0.7653; 0.6655 0.0083 0.9923; 0.8139 0.7651 0.9778", "Zr": "0.0005 0.4945 0.9815; 0.1454 0.7532 0.0176; 0.1531 0.7570 0.4903; 0.5051 0.2541 0.0166; 0.3438 0.6805 0.2397; 0.3379 0.4950 0.4840; 0.8298 0.4074 0.2444; 0.6774 0.6673 0.2541", "N": "0.9937 0.9947 0.1856; 0.1627 0.2019 0.1825; 0.9915 0.1686 0.4286; 0.1362 0.4250 0.4768; 0.0062 0.0140 0.6811; 0.1254 0.2618 0.6701; 0.0050 0.1785 0.9330; 0.1782 0.4121 0.0052; 0.9653 0.5298 0.1783; 0.1471 0.7581 0.2219; 0.9756 0.6603 0.4441; 0.1331 0.9228 0.4335; 0.9878 0.5050 0.6930; 0.1233 0.7635 0.6763; 0.0167 0.6573 0.9134; 0.1353 0.9081 0.9339; 0.3415 0.9928 0.2410; 0.5089 0.2419 0.2181; 0.3225 0.2208 0.4294; 0.5293 0.4157 0.4403; 0.3336 0.9418 0.7230; 0.5217 0.2268 0.6560; 0.3333 0.1904 0.9592; 0.4899 0.4255 0.9907; 0.3625 0.5041 0.2271; 0.5201 0.7665 0.1845; 0.3494 0.6807 0.4431; 0.5426 0.8992 0.4392; 0.3088 0.4942 0.6679; 0.5381 0.7467 0.6703; 0.3290 0.6630 0.0160; 0.5252 0.8622 0.9142; 0.6756 0.0011 0.2224; 0.8345 0.2350 0.1743; 0.6781 0.1649 0.4395; 0.8336 0.4121 0.4418; 0.6736 0.9998 0.6857; 0.8327 0.2519 0.6828; 0.6695 0.2018 0.9092; 0.8191 0.4107 0.9336; 0.6614 0.4905 0.1868; 0.8389 0.7657 0.2162; 0.6771 0.6607 0.4464; 0.8405 0.9186 0.4525; 0.7008 0.5108 0.6751; 0.8315 0.7560 0.6968; 0.6340 0.6314 0.9210; 0.8613 0.9509 0.9074"}}, "run_times": ["one phase's search with PET-MAD, and its r²SCAN+rVV10 relaxations in our DFT code, 6 runs (96 atoms): 205 to 555 s each on 8 vCPUs (AMD EPYC, Intel Xeon).", "r²SCAN+rVV10 single points in our DFT code, with a search for lower electronic states and Bader charges (96 atoms): 750 s on 8 vCPUs (AMD EPYC).", "the phases, bands and saddle relaxed again in r²SCAN, in our DFT code, with steps from PET-MAD (96 atoms): 150 s on 8 vCPUs (Intel Xeon).", "r²SCAN single points in our DFT code, with a search for lower electronic states (96 atoms): 81 s on 8 vCPUs (Intel Xeon).", "the phases, bands and saddle relaxed again in PBEsol, in our DFT code, with steps from PET-MAD (96 atoms): 99 s on 8 vCPUs (Intel Xeon).", "PBEsol single points in our DFT code, with a search for lower electronic states (96 atoms): 49 s on 8 vCPUs (Intel Xeon).", "the phases, bands and saddle relaxed again in LDA, in our DFT code, with steps from PET-MAD (96 atoms): 84 s on 8 vCPUs (Intel Xeon).", "LDA single points in our DFT code, with a search for lower electronic states (96 atoms): 39 s on 8 vCPUs (Intel Xeon).", "HSE06 single points in our DFT code, with a search for lower electronic states (96 atoms): 11 s on one H100."]}